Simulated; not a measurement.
{"formula": "Sc3Mn2RhSi3", "space_group": "Amm2", "property": "magnetic moments under pressure", "method": {"name": "r²SCAN, from cells of slightly less and more volume with the shape and atoms relaxed, at 0 K", "program": "dft", "known_error": "In our tests of r²SCAN on three strongly magnetic metals, the net moment's fall with pressure was within 12% of the measured one in two of them, but three times too small in YFe₂, and in 29 crystals whose d ln m/d ln V was 1 or more, another meta-GGA found no magnetic order in half, and typically differed by a factor of two in the rest."}, "notes": ["The remaining notes are on the crystal's structure and ground state.", "r²SCAN can give a metal moments that are too large, or that the real one lacks, and can choose the wrong order."], "caution": "The crystal's structure or ground state is in some doubt; see the notes after the results.", "values": {"log_moment_slope_with_log_volume": 0.84, "hydrostatic_bulk_modulus_GPa": 111}, "structure": {"cell": {"a": 3.97, "b": 11.423, "c": 6.481}, "sites": [["Sc", "2a", 0, 0, 0], ["Sc", "4d", 0, 0.2117, 0.3531], ["Mn", "4e", 0.5, 0.1183, 0.6822], ["Rh", "2b", 0.5, 0, 0.3203], ["Si", "2a", 0, 0, 0.5537], ["Si", "4e", 0.5, 0.1649, 0.0676]], "relaxed_in": "r²SCAN", "starting_structure": "a calculated one from the Open Quantum Materials Database"}, "ground_state": {"method": "r²SCAN", "program": "dft", "energy_above_hull_meV_per_atom": 3, "magnetic_order": "antiferromagnetic"}, "notes_on_the_results": {"notes": ["With 2% less and more volume (steps of 0.02 in ln V), and the shape and atoms relaxed, in the same magnetic order, the pressure changes by +2.31 and −2.13 GPa, which is a bulk modulus of 111 GPa. Each 1% of volume changes a by 0.34%, b by 0.38% and c by 0.27%.", "The integral of the spin density's size, which is 0.95 μB per atom, changes by −1.74% when squeezed and by +1.62% when stretched, so d ln m/d ln V is 0.84.", "The remaining notes are on the crystal's structure and ground state.", "In its magnetic order, a distortion shifts atoms by up to 0.02 Å, which is averaged out in the structure that is given."]}, "run_times": {"this_property": ["r²SCAN relaxation in a fixed cell, 6 runs (36 atoms, 162 k-points, spin-polarised): from 2.3 min (3 steps) to 5.8 min (5 steps) on 16 vCPUs, summing to 23 min."]}}